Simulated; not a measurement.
{"formula": "CuSc5S8", "space_group": "F-43m", "property": "Seebeck coefficient against doping and temperature", "of": {"carriers": "holes"}, "method": {"name": "Boltzmann equation at a constant relaxation time, on HSE06's bands with spin–orbit coupling, as our own script fitted them to its levels and r²SCAN's", "program": "The DFT code and BoltzTraP2 26.3.1", "known_error": "In our only tests with gaps over 1 eV in r²SCAN, on three oxides and TiCoSb, whose gaps reach 2.2 eV, it fell short of all 14 measured coefficients, typically by a third."}, "notes": ["BoltzTraP2 interpolated the bands from 46 k-points that symmetry leaves distinct, and misses further points near the edges by about 2 meV.", "Each mass is that of one parabolic band with as many holes and the same conductivity or Seebeck coefficient.", "While one sign of carrier conducts, the coefficient depends on how the relaxation time changes with energy, and not on its length. The second set of values has scattering in proportion to the density of states, which in doped crystals missed measurements by more, nearly always falling short, and sometimes had the wrong sign.", "Doping only moves the Fermi level in the static crystal's bands, which is crude at 10²¹ per cm³. Phonon drag and polarons are left out, and whether the crystal can be so doped or so heated isn't calculated.", "The remaining notes are on the crystal's structure and ground state.", "r²SCAN puts Cu's and Ag's filled d levels too high, so such a compound's gap is typically 0.6 to 1.1 eV too narrow, and can close."], "caution": "Some of these results are doubtful; see the notes after them.", "structure": {"cell": {"a": 10.577}, "sites": [["Cu", "4a", 0, 0, 0], ["Sc", "4c", 0.25, 0.25, 0.25], ["Sc", "16e", 0.6304, 0.6304, 0.6304], ["S", "16e", 0.3832, 0.3832, 0.3832], ["S", "16e", 0.8715, 0.8715, 0.8715]], "relaxed_in": "r²SCAN", "starting_structure": "a calculated one from the Alexandria database"}, "values": {"net_doping_per_cm3": [1e+18, 1e+19, 1e+20, 1e+21], "seebeck_coefficient_microvolt_per_K": {"300 K": [672, 473, 277, 99], "600 K": [745, 546, 349, 157], "900 K": [781, 582, 384, 188]}, "seebeck_coefficient_with_scattering_by_density_of_states_microvolt_per_K": {"300 K": [627, 429, 237, 67], "600 K": [702, 503, 306, 116], "900 K": [745, 546, 348, 155]}, "conductivity_over_relaxation_time_1e18_per_ohm_m_s": {"300 K": [0.016, 0.16, 1.6, 16], "600 K": [0.015, 0.15, 1.5, 14], "900 K": [0.013, 0.13, 1.3, 12]}, "fermi_level_below_the_valence_band_top_eV": {"300 K": [-0.13, -0.07, -0.01, 0.09], "600 K": [-0.32, -0.21, -0.08, 0.06], "900 K": [-0.54, -0.36, -0.18, 0.02]}, "conductivity_mass_in_electron_masses": {"300 K": [1.8, 1.7, 1.7, 1.8], "600 K": [1.9, 1.9, 1.9, 2.0], "900 K": [2.2, 2.2, 2.2, 2.4]}, "seebeck_mass_in_electron_masses": {"300 K": [4.0, 4.0, 3.9, 3.6], "600 K": [3.5, 3.5, 3.5, 3.3], "900 K": [3.1, 3.1, 3.1, 2.9]}, "highest_power_factor_over_relaxation_time_1e10_W_per_m_K2_s": {"300 K": 17, "600 K": 35, "900 K": 42}, "doping_at_that_power_factor_per_cm3": {"300 K": 5e+20, "600 K": 9e+20, "900 K": 1e+21}, "seebeck_coefficient_at_that_power_factor_microvolt_per_K": {"300 K": 152, "600 K": 169, "900 K": 188}, "gap_of_these_bands_eV": 2.09}, "ground_state": {"method": "r²SCAN", "program": "dft", "energy_above_hull_meV_per_atom": 40, "magnetic_order": "none"}, "notes_on_the_results": {"notes": ["The bands are r²SCAN's, corrected by a fit to HSE06's own levels at 33 k-points. Near the edges the fit misses a point that is left out of it by about 2 meV, on average.", "The bands have a gap of 2.09 eV, against a gap of 1.20 eV in r²SCAN with spin–orbit coupling.", "Within 0.3 eV of their top, the valence bands have maxima at Γ (one valley, shared by 3 bands).", "The highest power factor is sought among the dopings of 10¹⁷ to 10²¹ per cm³ that give the coefficient the carriers' own sign, and leave the Fermi level within 0.5 eV of the gap. At 900 K it is still rising at one of those limits."]}, "run_times": {"this_property": ["r²SCAN+SOC single point with band energies, 3 runs (14 atoms, 3×3×3 k-mesh): from 9 s (bands at 10 k-points) to 39 s (bands at 50 k-points) on 16 vCPUs (Intel Xeon), summing to 71 s.", "r²SCAN+SOC single point with band energies (14 atoms, 3×3×3 k-mesh, bands at 3 k-points): 30 s on 4 vCPUs (Intel Xeon).", "Gaussian-process model of a hybrid's correction to the bands, 3 runs: 1 to 2 s each on 4 vCPUs (Intel Xeon), summing to 4 s.", "HSE06+SOC single point with band energies, 2 runs (14 atoms, 16 k-points, light settings): 3.0 min (bands at 12 k-points) and 4.2 min (bands at 18 k-points) on 16 vCPUs (Intel Xeon).", "BoltzTraP2, band interpolation and Boltzmann transport (14 atoms, 22 bands, 46 irreducible k-points): 7 s on 4 vCPUs (Intel Xeon).", "BoltzTraP2, band interpolation and search for valleys (14 atoms, 22 bands, 46 irreducible k-points): 2 s on 4 vCPUs (Intel Xeon).", "Together these used 2.3 vCPU-hours."]}}